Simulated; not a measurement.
{"material": "amorphous Si₀.₆Al₀.₄O₁.₈ on monolayer WSe₂", "family": "amorphous insulators on monolayer channels", "design": {"channel": "WSe2", "host": "Si", "guest": "Al", "share": 0.4, "nitrogen": 0}, "what": "one periodic stack of amorphous Si₀.₆Al₀.₄O₁.₈ and monolayer WSe₂, with two interfaces", "formula": "Al20W12H8O94Se24Si30", "method": "A stack is periodic, with one perfect trigonal prismatic sheet of 12 formula units between the two faces of a film of the insulator. The film was melted and quenched alone by the learned potential PET-MAD, with every mass set to 25 u, and four hydrogens on each face, which extra anions balance (two H₂O in an oxide). Restraints kept it within 21 Å, the anions apart, and each hydrogen on an anion near its face. That potential, with D3's dispersion, laid the sheet on the film and set the stack's height. Then r²SCAN+rVV10 relaxed its atoms for up to about eight steps at Γ, and r²SCAN at one other k-point lined up the sheet and the film's middle by the potentials at their atoms. The insulator's edges are medians over 6 cells of the glass alone, which PET-MAD quenched and r²SCAN relaxed. They are from PBE0 with 1/ε∞ of exact exchange, in one snapshot of PET-MAD's zero-point and 300 K vibrations. The sheet is cut from the 2H crystal, as r²SCAN+rVV10 relaxes that. Its edges are the free sheet's in HSE06, each moved as spin–orbit coupling moves r²SCAN's. The code is our DFT code, but for the crystal, the spin–orbit shifts and the glass's ε∞, which are VASP's.", "check_against_measurements": {"summary": "This method failed its check, against 20 barriers for holes by photoemission on MoS₂ and WS₂ of one or more layers. A change of insulator was 1.31 eV off (root mean square), where 0.5 was allowed and predicting no change gives 1.28. The values were 1.0 eV off, and the worst, one each of TiO₂ and ZnO, 2.5 eV. Three changes of channel on silica were 0.95 eV off, against 0.57. Six conduction edges by internal photoemission were from 0.4 eV too low to 1.4 eV too high. These figures are from before hydrogen was tethered to the anions in the melt. The channel's gap, which the barrier for electrons subtracts, is unchecked, as are the density, the permittivity and the bonds.", "properties": {}}, "caveats": ["The barriers rest on the dipoles of the film's faces, which the potential and the assumed amount of hydrogen set, and the standard errors leave that out. The potential feels no long-range field, and nothing keeps a film unpolarised. So a stack's barriers are for the film's middle, between faces whose own can differ by 2 eV. An insulator that is grown on a sheet may meet it quite differently, and its screening of the sheet's gap isn't included.", "A stack has a gap if r²SCAN gives it over 0.3 eV at its one k-point. The others are averaged in, and the mean is unsound if they are the majority.", "By our own rule, a cell is partly crystallised if its cations' strongest Bragg peak is over half a perfect crystal's. Glassy ones have 0.15 to 0.4 of it, and some lie between.", "The hybrid's gaps of these glasses can miss those of real films by about 2 eV either way. Silica's is 9.9 eV against a measured 8.9 (Afanas'ev and Stesmans, 2000).", "The quick quench leaves defects in some films, such as molecules of water, or silicon with under four anions."], "against_photoemission": "This very pair wasn't compared. In the check's SiO₂ on multilayer WSe₂, the insulator's conduction edge over the channel's valence edge is 0.41 eV below one group's measured value. This design may miss by another amount.", "this_stack": {"electron_barrier_ev": 3.08, "hole_barrier_ev": 3.866, "r2scan_gap_at_one_k_point_ev": 2.261}, "mean_of_all_stacks": {"electron_barrier_ev": 1.745, "hole_barrier_ev": 5.201, "percent_with_a_gap": 100.0}, "partly_crystallised": false, "strongest_bragg_peak_of_the_cations": 0.213, "closest_pair_across_without_hydrogen": {"atoms": "Se–O", "angstrom": 2.94}, "hydrogens_on_no_anion": 0, "oxygens_with_two_or_more_hydrogens": 1, "silicons_with_under_four_anions": 0, "quench_ps": 13.8, "structure_from_learned_potential": {"lattice_angstrom": [[11.424, 0.0, 0.0], [-5.712, 9.894, 0.0], [0.0, 0.0, 28.009]], "sites_fractional": [["W", 0.1754, 0.6622, 0.0522], ["Se", 0.8416, 0.3292, 0.9923], ["Se", 0.8444, 0.3293, 0.1104], ["W", 0.3422, 0.9957, 0.0526], ["Se", 0.0092, 0.6629, 0.993], ["Se", 0.0093, 0.6615, 0.1122], ["W", 0.1766, 0.1609, 0.0526], ["Se", 0.8421, 0.8268, 0.9935], ["Se", 0.8425, 0.8288, 0.1127], ["W", 0.3422, 0.4956, 0.0523], ["Se", 0.0072, 0.1599, 0.994], ["Se", 0.0091, 0.1629, 0.1104], ["W", 0.5101, 0.8287, 0.053], ["Se", 0.177, 0.497, 0.9923], ["Se", 0.1747, 0.495, 0.1107], ["W", 0.5102, 0.3284, 0.0527], ["Se", 0.1752, 0.9936, 0.9935], ["Se", 0.176, 0.9956, 0.1127], ["W", 0.6767, 0.6613, 0.0533], ["Se", 0.3442, 0.3288, 0.9935], ["Se", 0.3421, 0.3288, 0.1117], ["W", 0.8401, 0.9926, 0.0526], ["Se", 0.5113, 0.6623, 0.994], ["Se", 0.5081, 0.6608, 0.1121], ["W", 0.6759, 0.1617, 0.0522], ["Se", 0.3437, 0.829, 0.9935], ["Se", 0.3423, 0.8284, 0.1119], ["W", 0.843, 0.4962, 0.0522], ["Se", 0.5094, 0.1617, 0.9932], ["Se", 0.5096, 0.1617, 0.1118], ["W", 0.0088, 0.8283, 0.0531], ["Se", 0.6762, 0.4956, 0.9931], ["Se", 0.6764, 0.4939, 0.1124], ["W", 0.0097, 0.3307, 0.0511], ["Se", 0.6751, 0.9941, 0.993], ["Se", 0.6758, 0.9962, 0.1122], ["O", 0.3617, 0.7375, 0.279], ["O", 0.0715, 0.7995, 0.3632], ["Al", 0.8054, 0.6448, 0.4781], ["O", 0.8285, 0.9485, 0.8025], ["Si", 0.8904, 0.3301, 0.7639], ["O", 0.1975, 0.8103, 0.6871], ["O", 0.4193, 0.3546, 0.6493], ["O", 0.4206, 0.5065, 0.4425], ["O", 0.0407, 0.0065, 0.34], ["O", 0.5881, 0.9953, 0.2464], ["O", 0.3754, 0.8344, 0.7548], ["Al", 0.1291, 0.992, 0.5734], ["O", 0.1854, 0.4084, 0.8675], ["O", 0.02, 0.8144, 0.2727], ["O", 0.993, 0.1898, 0.3987], ["Si", 0.7923, 0.6142, 0.6905], ["Si", 0.569, 0.6106, 0.5504], ["O", 0.3061, 0.2291, 0.2922], ["Si", 0.1456, 0.456, 0.6951], ["O", 0.9039, 0.3328, 0.4616], ["Si", 0.695, 0.8081, 0.8003], ["O", 0.1086, 0.6837, 0.7697], ["O", 0.8083, 0.677, 0.4149], ["O", 0.3678, 0.2804, 0.4887], ["Al", 0.3584, 0.2339, 0.7754], ["O", 0.2439, 0.3903, 0.6986], ["O", 0.568, 0.8129, 0.8288], ["Al", 0.6295, 0.315, 0.7763], ["O", 0.9911, 0.1866, 0.2222], ["Al", 0.0737, 0.3568, 0.2401], ["Al", 0.7289, 0.7235, 0.3708], ["O", 0.6776, 0.4689, 0.6696], ["O", 0.1911, 0.9873, 0.5143], ["O", 0.7315, 0.2263, 0.5546], ["O", 0.703, 0.2485, 0.1976], ["Al", 0.3495, 0.1486, 0.5222], ["Si", 0.1828, 0.2738, 0.8483], ["Si", 0.2914, 0.3572, 0.3081], ["O", 0.4527, 0.3907, 0.743], ["Si", 0.0685, 0.8135, 0.6641], ["O", 0.5611, 0.617, 0.3682], ["O", 0.605, 0.7758, 0.7487], ["O", 0.9764, 0.0871, 0.7304], ["O", 0.8038, 0.6067, 0.7478], ["O", 0.0107, 0.773, 0.4663], ["Si", 0.8695, 0.4033, 0.2952], ["O", 0.9357, 0.3711, 0.3402], ["O", 0.556, 0.7352, 0.5764], ["Si", 0.9105, 0.0856, 0.562], ["Al", 0.3291, 0.9837, 0.3774], ["O", 0.7156, 0.6891, 0.8191], ["O", 0.3774, 0.6654, 0.8912], ["Si", 0.0317, 0.5986, 0.8165], ["Si", 0.1177, 0.9383, 0.4623], ["O", 0.844, 0.1782, 0.7828], ["O", 0.9986, 0.0156, 0.5592], ["O", 0.9263, 0.6489, 0.8321], ["Si", 0.8674, 0.6786, 0.2772], ["O", 0.5233, 0.7345, 0.2237], ["Al", 0.3976, 0.7555, 0.343], ["O", 0.5809, 0.8451, 0.3172], ["Si", 0.5803, 0.1423, 0.5731], ["Si", 0.4022, 0.435, 0.6975], ["O", 0.2516, 0.9874, 0.3171], ["Al", 0.9743, 0.6948, 0.4072], ["O", 0.7061, 0.2748, 0.2982], ["O", 0.1025, 0.8644, 0.6108], ["O", 0.0828, 0.4475, 0.6437], ["O", 0.1804, 0.3489, 0.478], ["O", 0.025, 0.422, 0.5527], ["Si", 0.4106, 0.5289, 0.387], ["O", 0.5673, 0.2556, 0.6099], ["O", 0.5989, 0.5135, 0.5879], ["O", 0.9161, 0.163, 0.5108], ["O", 0.144, 0.6183, 0.8568], ["O", 0.7957, 0.6467, 0.2247], ["O", 0.3897, 0.4886, 0.2786], ["Si", 0.0973, 0.0654, 0.7073], ["O", 0.2453, 0.9872, 0.4271], ["Al", 0.9894, 0.2561, 0.3415], ["O", 0.4824, 0.5949, 0.6852], ["O", 0.7878, 0.9029, 0.3823], ["O", 0.42, 0.5095, 0.5301], ["Al", 0.6138, 0.1602, 0.2471], ["O", 0.4543, 0.1393, 0.2547], ["Si", 0.6154, 0.7412, 0.6885], ["Si", 0.7812, 0.5943, 0.805], ["Si", 0.34, 0.4052, 0.4858], ["O", 0.3852, 0.8757, 0.3725], ["O", 0.3167, 0.2887, 0.8285], ["Si", 0.0738, 0.3639, 0.5955], ["O", 0.7584, 0.3239, 0.7424], ["Si", 0.6144, 0.8891, 0.5988], ["O", 0.2398, 0.6116, 0.7108], ["Al", 0.443, 0.745, 0.778], ["O", 0.6138, 0.8565, 0.6571], ["O", 0.8743, 0.5468, 0.2957], ["O", 0.2155, 0.1213, 0.7458], ["Al", 0.017, 0.2576, 0.459], ["Si", 0.8429, 0.4256, 0.4367], ["O", 0.6782, 0.4416, 0.8181], ["O", 0.865, 0.1013, 0.3116], ["Si", 0.0823, 0.8998, 0.3215], ["O", 0.2821, 0.1518, 0.5796], ["Al", 0.6451, 0.217, 0.3608], ["O", 0.4616, 0.1538, 0.3512], ["O", 0.1399, 0.1343, 0.6562], ["O", 0.9419, 0.3918, 0.2476], ["O", 0.0455, 0.1722, 0.8223], ["O", 0.4749, 0.183, 0.7827], ["O", 0.7468, 0.7281, 0.6819], ["Al", 0.7173, 0.9828, 0.3471], ["Al", 0.9648, 0.0185, 0.3924], ["O", 0.0322, 0.9035, 0.6996], ["O", 0.9461, 0.437, 0.8082], ["O", 0.8048, 0.4918, 0.482], ["O", 0.0203, 0.3744, 0.7307], ["O", 0.9353, 0.6616, 0.6659], ["O", 0.5522, 0.9924, 0.5954], ["Si", 0.2547, 0.5682, 0.854], ["O", 0.7129, 0.3394, 0.4037], ["O", 0.3297, 0.6045, 0.3717], ["O", 0.324, 0.3757, 0.3643], ["Si", 0.9284, 0.1004, 0.7823], ["O", 0.1302, 0.3208, 0.3], ["Al", 0.8785, 0.3038, 0.5249], ["Si", 0.5249, 0.8419, 0.2617], ["O", 0.2131, 0.4914, 0.2151], ["Si", 0.2293, 0.7404, 0.7303], ["O", 0.2139, 0.3638, 0.5919], ["Al", 0.362, 0.5963, 0.2434], ["O", 0.3302, 0.5932, 0.8037], ["O", 0.0275, 0.0041, 0.4465], ["O", 0.7944, 0.7213, 0.3159], ["O", 0.4737, 0.11, 0.5315], ["O", 0.6742, 0.0885, 0.3729], ["O", 0.7598, 0.9707, 0.5747], ["Si", 0.5747, 0.3953, 0.6249], ["O", 0.9678, 0.5445, 0.4088], ["Si", 0.3756, 0.1397, 0.3005], ["O", 0.9556, 0.204, 0.6018], ["O", 0.1628, 0.1824, 0.9015], ["O", 0.6956, 0.668, 0.5136], ["Al", 0.2546, 0.2539, 0.6181], ["H", 0.8972, 0.093, 0.28], ["H", 0.7193, 0.6607, 0.2228], ["H", 0.7949, 0.3168, 0.2053], ["H", 0.917, 0.1592, 0.2004], ["H", 0.355, 0.7008, 0.919], ["H", 0.5226, 0.7655, 0.8589], ["H", 0.2458, 0.2183, 0.921], ["H", 0.0902, 0.1691, 0.9247]]}, "structure_after_r2scan": {"lattice_angstrom": [[11.424, 0.0, 0.0], [-5.712, 9.894, 0.0], [0.0, 0.0, 28.009]], "sites_fractional": [["W", 0.182, 0.6047, 0.0542], ["Se", 0.8486, 0.2732, 0.9941], ["Se", 0.852, 0.2727, 0.1129], ["W", 0.3496, 0.9405, 0.0542], ["Se", 0.0162, 0.6064, 0.9946], ["Se", 0.0166, 0.6063, 0.1142], ["W", 0.1835, 0.1049, 0.0538], ["Se", 0.8492, 0.7712, 0.9943], ["Se", 0.8498, 0.7732, 0.1139], ["W", 0.3496, 0.4406, 0.0539], ["Se", 0.0143, 0.1039, 0.995], ["Se", 0.0161, 0.1056, 0.1124], ["W", 0.517, 0.7728, 0.0547], ["Se", 0.1843, 0.4412, 0.9935], ["Se", 0.1818, 0.4376, 0.1131], ["W", 0.5192, 0.2732, 0.0546], ["Se", 0.1831, 0.9387, 0.9942], ["Se", 0.1833, 0.94, 0.1141], ["W", 0.6832, 0.6056, 0.0543], ["Se", 0.3528, 0.2741, 0.9956], ["Se", 0.35, 0.2729, 0.1135], ["W", 0.8472, 0.9372, 0.0537], ["Se", 0.5176, 0.6069, 0.9947], ["Se", 0.5161, 0.6055, 0.1142], ["W", 0.6828, 0.1055, 0.0542], ["Se", 0.3497, 0.7728, 0.9955], ["Se", 0.3489, 0.7723, 0.114], ["W", 0.8498, 0.44, 0.0543], ["Se", 0.517, 0.1063, 0.9946], ["Se", 0.5166, 0.1055, 0.1142], ["W", 0.0169, 0.7732, 0.0542], ["Se", 0.684, 0.4398, 0.9945], ["Se", 0.6839, 0.4403, 0.1143], ["W", 0.0174, 0.274, 0.0528], ["Se", 0.6812, 0.9385, 0.9944], ["Se", 0.6833, 0.9395, 0.1143], ["O", 0.3577, 0.7583, 0.2784], ["O", 0.0666, 0.8162, 0.3633], ["Al", 0.8016, 0.6596, 0.478], ["O", 0.8276, 0.9551, 0.8038], ["Si", 0.8993, 0.3405, 0.7673], ["O", 0.1994, 0.8261, 0.6871], ["O", 0.418, 0.3684, 0.6484], ["O", 0.4116, 0.5243, 0.4431], ["O", 0.0354, 0.0221, 0.3394], ["O", 0.5854, 0.0148, 0.2458], ["O", 0.3785, 0.8429, 0.7525], ["Al", 0.1256, 0.0078, 0.5733], ["O", 0.1819, 0.4147, 0.864], ["O", 0.0139, 0.8289, 0.2728], ["O", 0.9898, 0.2052, 0.3977], ["Si", 0.7935, 0.6242, 0.6897], ["Si", 0.5642, 0.6216, 0.5505], ["O", 0.3036, 0.2484, 0.2923], ["Si", 0.142, 0.4644, 0.6948], ["O", 0.9002, 0.3474, 0.4611], ["Si", 0.6954, 0.8145, 0.7999], ["O", 0.112, 0.6943, 0.769], ["O", 0.8035, 0.692, 0.415], ["O", 0.3642, 0.2947, 0.4871], ["Al", 0.3657, 0.2547, 0.773], ["O", 0.2443, 0.4034, 0.6951], ["O", 0.5671, 0.8157, 0.8284], ["Al", 0.6378, 0.3225, 0.7762], ["O", 0.0001, 0.2071, 0.2201], ["Al", 0.071, 0.3751, 0.239], ["Al", 0.7242, 0.7396, 0.3711], ["O", 0.678, 0.4795, 0.6685], ["O", 0.1855, 0.0032, 0.5139], ["O", 0.7226, 0.2339, 0.5522], ["O", 0.6936, 0.2696, 0.1961], ["Al", 0.3442, 0.1632, 0.5213], ["Si", 0.1888, 0.2819, 0.8488], ["Si", 0.2876, 0.3763, 0.3077], ["O", 0.4547, 0.4132, 0.7419], ["Si", 0.0702, 0.8287, 0.6643], ["O", 0.556, 0.636, 0.3695], ["O", 0.6086, 0.7876, 0.7477], ["O", 0.9784, 0.0984, 0.7329], ["O", 0.8063, 0.6129, 0.7468], ["O", 0.0056, 0.7876, 0.4663], ["Si", 0.865, 0.4173, 0.2949], ["O", 0.931, 0.3857, 0.3402], ["O", 0.5493, 0.744, 0.5774], ["Si", 0.9025, 0.0942, 0.5599], ["Al", 0.3252, 0.0013, 0.3769], ["O", 0.7165, 0.695, 0.8176], ["O", 0.3839, 0.6644, 0.8892], ["Si", 0.0379, 0.6128, 0.8168], ["Si", 0.1129, 0.9529, 0.4619], ["O", 0.8557, 0.1923, 0.7892], ["O", 0.9903, 0.0236, 0.559], ["O", 0.9313, 0.6626, 0.8313], ["Si", 0.8622, 0.6919, 0.2777], ["O", 0.5175, 0.7529, 0.2225], ["Al", 0.3934, 0.7736, 0.3421], ["O", 0.5769, 0.8621, 0.3161], ["Si", 0.5734, 0.1513, 0.5725], ["Si", 0.4033, 0.4524, 0.6957], ["O", 0.2467, 0.005, 0.317], ["Al", 0.9695, 0.7098, 0.4069], ["O", 0.701, 0.2913, 0.2978], ["O", 0.1031, 0.8823, 0.6112], ["O", 0.0629, 0.4444, 0.6462], ["O", 0.174, 0.3614, 0.4786], ["O", 0.0133, 0.4311, 0.5542], ["Si", 0.4045, 0.5476, 0.3873], ["O", 0.5634, 0.2663, 0.6095], ["O", 0.5975, 0.526, 0.5876], ["O", 0.9121, 0.1757, 0.5094], ["O", 0.1526, 0.6333, 0.8563], ["O", 0.7869, 0.6555, 0.226], ["O", 0.384, 0.5078, 0.2778], ["Si", 0.0986, 0.0799, 0.7074], ["O", 0.2415, 0.0035, 0.4271], ["Al", 0.9852, 0.2713, 0.3405], ["O", 0.4826, 0.6121, 0.6828], ["O", 0.7835, 0.9191, 0.3816], ["O", 0.4147, 0.5185, 0.531], ["Al", 0.6096, 0.1792, 0.246], ["O", 0.449, 0.1549, 0.2545], ["Si", 0.6188, 0.7555, 0.6873], ["Si", 0.7856, 0.6029, 0.8041], ["Si", 0.3343, 0.4186, 0.4856], ["O", 0.3824, 0.8944, 0.3716], ["O", 0.3237, 0.3046, 0.8269], ["Si", 0.0609, 0.37, 0.5964], ["O", 0.7672, 0.329, 0.7436], ["Si", 0.6105, 0.9002, 0.5978], ["O", 0.2355, 0.6222, 0.707], ["Al", 0.4457, 0.755, 0.777], ["O", 0.6219, 0.8739, 0.6561], ["O", 0.8736, 0.5626, 0.296], ["O", 0.2225, 0.1423, 0.7434], ["Al", 0.0122, 0.2716, 0.4579], ["Si", 0.8392, 0.4408, 0.4363], ["O", 0.6851, 0.4496, 0.8175], ["O", 0.861, 0.117, 0.3104], ["Si", 0.0776, 0.9156, 0.3212], ["O", 0.2771, 0.1693, 0.5785], ["Al", 0.6409, 0.233, 0.3601], ["O", 0.4575, 0.171, 0.351], ["O", 0.1341, 0.1457, 0.6555], ["O", 0.9342, 0.4014, 0.2473], ["O", 0.0511, 0.1679, 0.8258], ["O", 0.4787, 0.1987, 0.7786], ["O", 0.7478, 0.738, 0.6818], ["Al", 0.7132, 0.999, 0.3461], ["Al", 0.9602, 0.0336, 0.3918], ["O", 0.0343, 0.9175, 0.7006], ["O", 0.9503, 0.4506, 0.8102], ["O", 0.8014, 0.5068, 0.4818], ["O", 0.0313, 0.3845, 0.7355], ["O", 0.9376, 0.676, 0.6653], ["O", 0.5473, 0.0029, 0.5956], ["Si", 0.2571, 0.5754, 0.8521], ["O", 0.7088, 0.3548, 0.4035], ["O", 0.324, 0.6229, 0.3712], ["O", 0.3202, 0.3951, 0.364], ["Si", 0.9332, 0.1079, 0.7858], ["O", 0.1263, 0.3382, 0.2995], ["Al", 0.8717, 0.3143, 0.5239], ["Si", 0.5209, 0.8609, 0.2605], ["O", 0.2064, 0.5151, 0.215], ["Si", 0.2308, 0.7514, 0.7288], ["O", 0.2036, 0.3753, 0.5925], ["Al", 0.3563, 0.6166, 0.2427], ["O", 0.3298, 0.6023, 0.801], ["O", 0.0222, 0.0179, 0.4458], ["O", 0.7887, 0.7336, 0.3165], ["O", 0.4639, 0.1189, 0.532], ["O", 0.6719, 0.1056, 0.3718], ["O", 0.7499, 0.9789, 0.5698], ["Si", 0.5728, 0.407, 0.6243], ["O", 0.9644, 0.5602, 0.4086], ["Si", 0.3715, 0.1573, 0.3003], ["O", 0.9443, 0.2091, 0.6008], ["O", 0.1817, 0.2024, 0.903], ["O", 0.6909, 0.6812, 0.5137], ["Al", 0.2496, 0.2691, 0.6183], ["H", 0.8934, 0.1065, 0.2792], ["H", 0.713, 0.6734, 0.2237], ["H", 0.7871, 0.3358, 0.2024], ["H", 0.9308, 0.1769, 0.1962], ["H", 0.3665, 0.6946, 0.9195], ["H", 0.5193, 0.7656, 0.8583], ["H", 0.2635, 0.2386, 0.9237], ["H", 0.1016, 0.1625, 0.9248]]}, "definitions": "The barrier for holes is the channel's valence edge less the insulator's, and that for electrons is the insulator's conduction edge less the channel's. By our own rule, the glass's valence edge passes over one filled level for every 20 anions, which in oxides usually puts it 0.2 to 0.7 eV under the highest, and with nitrogen can put it further. Its conduction edge passes over up to as many empty levels that are spread over fewer than ten atoms.", "run_times": ["r²SCAN and HSE06 on the channel in our DFT code, 2 runs (3 to 12 atoms): 24 to 45 s each on 16 vCPUs (AMD EPYC, Intel Xeon).", "melt, quench and vibrations of the glass with PET-MAD, 6 runs (112 atoms): 2,626 to 3,510 s each on 4 vCPUs (AMD EPYC).", "r²SCAN relaxation of the glass in our DFT code, 6 runs (112 atoms): 91 to 248 s each on 16 vCPUs (AMD EPYC, Intel Xeon).", "levels of the glass in our DFT code, once with HSE06 and twice with dielectric-dependent PBE0, 6 runs (112 atoms): 170 to 353 s each on 16 vCPUs (AMD EPYC, Intel Xeon).", "melt and quench of the film with PET-MAD, 16 runs (152 atoms): 1,633 to 2,027 s each on 4 vCPUs (AMD EPYC).", "relaxation of the sheet on the film with PET-MAD and D3, 16 runs (188 atoms): 187 to 802 s each on 4 vCPUs (AMD EPYC, Intel Xeon).", "r²SCAN+rVV10 relaxation of the stack in our DFT code, 16 runs (188 atoms): 64 to 262 s each on 16 vCPUs (AMD EPYC, Intel Xeon)."]}